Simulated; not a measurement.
{"material": "amorphous Si₅₅Ca₃₇Ti₈ oxide", "nominal_atomic_percent": {"Ca": 14.07, "O": 61.98, "Si": 20.91, "Ti": 3.04}, "how_its_cells_were_made": "The learned potential PET-MAD-S 1.6 cooled 6 melts of about 100 atoms (starting temperature 3700 to 4000 K) at 82 to 89 K/ps, with its pressure corrected to DFT's, to 45% of their starting temperature, and then to 300 K in a few ps. VASP, in r²SCAN+rVV10 without spin, then relaxed each glass's atoms and volume at 0 K. Springs kept the hot anions from pairing. So fast a quench leaves more disorder than a real glass has, and the composition may really crystallise or unmix.", "cell": "Number 3 of 6. One cell's values scatter about the glass's.", "atoms_in_the_cell": {"Ca": 14, "O": 62, "Si": 21, "Ti": 3}, "structure": {"method": "A learned potential's quench, last relaxed in r²SCAN+rVV10 by our DFT code.", "cubic_cell_side_angstrom": 11.016, "positions_angstrom": {"Ca": [[0.91, 8.94, 2.94], [10.98, 4.3, 1.36], [6.48, 6.23, 6.1], [1.41, 4.58, 8.97], [4.55, 6.93, 9.25], [7.78, 4.51, 9.43], [8.87, 1.28, 6.49], [5.4, 1.63, 0.88], [2.6, 10.6, 0.09], [4.53, 3.02, 7.76], [2.51, 1.08, 3.12], [10.68, 9.66, 9.69], [9.42, 6.43, 3.94], [3.74, 8.84, 5.16]], "O": [[9.67, 10.62, 7.85], [10.16, 3.85, 3.75], [0.52, 7.37, 4.57], [10.31, 10.34, 5.37], [6.79, 6.67, 8.25], [0.15, 8.16, 7.1], [3.99, 4.79, 5.76], [1.83, 10.39, 4.56], [5.59, 3.6, 3.76], [10.09, 2.09, 2.06], [1.72, 3.83, 0.04], [3.55, 2.42, 4.65], [5.8, 1.79, 5.73], [0.83, 0.07, 1.8], [6.47, 8.6, 9.88], [4.17, 7.22, 6.81], [8.88, 8.4, 8.61], [4.24, 6.66, 1.03], [1.22, 8.81, 0.23], [9.59, 3.43, 10.77], [7.49, 5.39, 4.26], [7.22, 0.14, 10.37], [4.3, 3.91, 1.0], [8.24, 6.63, 10.42], [3.1, 8.39, 2.86], [0.52, 1.65, 4.56], [3.38, 5.79, 3.37], [9.22, 10.72, 2.0], [10.18, 5.83, 6.07], [9.42, 8.52, 0.68], [1.39, 4.15, 5.01], [10.9, 6.63, 10.64], [3.63, 5.03, 8.22], [7.86, 3.41, 2.43], [4.61, 10.47, 6.35], [1.74, 6.1, 6.73], [1.5, 10.97, 9.28], [2.2, 3.41, 2.56], [6.63, 0.63, 7.8], [3.15, 1.65, 0.9], [8.56, 1.91, 8.94], [7.24, 10.6, 5.59], [5.74, 5.33, 10.34], [8.5, 8.52, 3.18], [5.11, 1.05, 3.09], [7.99, 4.41, 7.04], [10.16, 4.82, 8.49], [10.28, 3.23, 6.32], [4.84, 10.44, 0.04], [2.34, 6.75, 9.85], [1.07, 0.7, 6.84], [6.07, 2.45, 9.64], [8.61, 1.74, 4.38], [0.13, 2.18, 8.86], [6.98, 9.48, 1.29], [2.61, 2.3, 8.31], [8.38, 8.05, 5.85], [5.91, 8.14, 4.68], [1.68, 6.61, 1.52], [9.52, 6.04, 1.74], [10.16, 0.78, 10.82], [6.28, 5.36, 1.93]], "Si": [[0.45, 6.89, 6.1], [1.38, 7.23, 11.0], [9.49, 6.88, 0.4], [1.41, 1.24, 8.34], [10.41, 0.64, 1.43], [8.49, 9.3, 1.78], [5.15, 5.31, 0.78], [3.15, 6.91, 2.24], [3.36, 5.84, 6.85], [6.83, 4.49, 3.15], [2.8, 3.23, 1.03], [9.91, 2.16, 9.89], [0.69, 0.16, 5.38], [5.12, 2.12, 4.26], [0.11, 3.19, 4.94], [9.58, 4.61, 7.05], [7.63, 7.61, 9.2], [7.07, 1.28, 9.21], [6.3, 9.87, 10.87], [5.94, 0.25, 6.35], [9.06, 2.66, 3.22]], "Ti": [[3.01, 4.19, 4.22], [7.39, 8.98, 4.69], [9.64, 9.17, 6.89]]}}, "density": {"method": "The volume that VASP's r²SCAN+rVV10 gave after the learned potential's quench.", "known_error": "It was 4% from the measured density (root mean square) in 45 oxide glasses and dense films.", "g_per_cm3": 2.84}, "thermal_conductivity": {"method": "Calculated by the harmonic theory of Allen and Feldman, in r²SCAN+rVV10 without spin, by our plane-wave PAW DFT code. That relaxed the cell's atoms again at its volume, to 0.003 eV/Å, and found its force constants by perturbation theory, at 500 eV and Γ. They were interpolated to 4×4×4 wavevectors, with the long-ranged forces of the Born charges. A mode's diffusivity sums its couplings to the others by the heat flux, and we gave that sum's delta function a Gaussian's standard deviation of 1.3 meV, which is four spacings of the lower half of the modes. The modes have Bose–Einstein statistics, and the structure is frozen at every temperature. Anharmonicity, the long free paths of sound waves, any electrons' heat and a film's interfaces are left out.", "known_error": "It usually reads low, and it failed its check on films. For about 55 bulk oxide glasses at room temperature, it gave a median 0.8 of the measured value, and 0.65 to 1.1 for eight in ten. About a quarter of those were measured as diffusivities, which we multiplied by our own heat capacities. For 19 oxide and nitride films the median was 0.8 too, but that range was 0.5 to 1.6, and it predicted the changes between one laboratory's films no better than assuming none. In–Zn and In–Ga–Zn oxides read 0.45 to 0.75, and no oxide of Hf or Zr could be checked. Other temperatures are nearly unchecked, and the cold values can be much lower still, as Si₃N₄'s was at 100 K.", "at_300_k_w_per_m_k": 0.832, "along_x_y_and_z_at_300_k_w_per_m_k": [0.811, 0.821, 0.864], "by_temperature_w_per_m_k": {"100 K": 0.452, "150 K": 0.611, "200 K": 0.712, "250 K": 0.782, "300 K": 0.832, "400 K": 0.899, "500 K": 0.94, "600 K": 0.966}}, "dielectric_response": {"method": "Perturbation theory in r²SCAN+rVV10 by our DFT code, on a shifted 2×2×2 mesh, with the ions' part from the harmonic modes at Γ. One soft mode can dominate that part in a cell.", "known_error": "These weren't themselves checked against measurements. In 356 oxide cells both constants were a median 2% above those of a method in VASP, whose static constant erred by about 25% against measured oxides. That one was 1.6 to 1.8 times too high for five of nine films with much La or Zr, and only 0.4 to 0.6 of the four highest measured constants, those of Nb₂O₅, SrTa₂O₆, LaLuO₃ and a bismuth borate.", "electronic_dielectric_constant": 2.76, "static_dielectric_constant": 8.43, "mean_born_charges_e": {"Ca": 2.39, "O": -1.81, "Si": 3.19, "Ti": 3.9}}, "run_times": ["r²SCAN+rVV10 relaxation, perturbation theory with a field and Allen–Feldman sums in our DFT code (100 atoms): 457 s on 16 vCPUs (AMD EPYC)."]}